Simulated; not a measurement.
{"material": "amorphous Si₉₂P₈ oxide", "family": "silicate glasses and oxynitrides", "design": {"base": "Si", "second": "P", "second_percent": 8, "third": null, "third_percent": 0, "fourth": null, "fourth_percent": 0, "nitrogen": 0}, "nominal_atomic_percent": {"O": 67.11, "P": 2.63, "Si": 30.26}, "method": "One cell of this glass, which learned potentials quenched from the melt and DFT then relaxed. One cell's values scatter about the glass's. Springs kept the hot anions from pairing. So fast a quench leaves more disorder than a real glass has, and the composition may really crystallise or unmix. VASP then calculated the cells in r²SCAN+rVV10 at one k-point, without spin. A cell counts as relaxed if no force is over 0.15 eV/Å. A learned potential proposes how the ions follow a strain or a field, and directions in which it slides are pinned. That can leave one cell's modulus a fifth too high. The moduli are Voigt's averages, an upper bound. Neighbours are counted within 1.32 times the cation's usual distance to its three nearest anions, and their means are over the cations. The mean bond length averages each kind of bond's median. The formation energy is from the elements' crystals and molecules, whose runs had their own cutoff and k-meshes, with no correction. The electrons' responses are plain r²SCAN's. The spectrum is of independent electrons on a finer mesh, with the empty bands raised by HSE06's shift. Tauc's line is fitted where α is 30,000 to 200,000 per cm, and no gap is given where it ends well below the cells' lowest transitions. The index is at 633 nm, from ε∞ in a finite field, with that spectrum's dispersion.", "check_against_measurements": {"summary": "Against measurements on dense films and bulk glasses of oxides and oxynitrides, this method's mean error, and its root-mean-square error in a change, were: density 1% low and 5% (45 cases); Young's modulus 18% low and 21% (29 cases); index 1% high and 3% (34 cases); dielectric constant κ 3% low and 37% (76 cases); Tauc gap 13% low and 23% (31 cases, and 1 with no value). Over amorphous materials of all sorts, they were 1% high and 2% for 50 bond lengths, and 1% high and 13% for 53 coordination numbers. No formation energy or thermal conductivity was compared.", "properties": {"density": {"bar": "met", "least_change_taken_as_resolved": "12%"}, "Young's modulus": {"bar": "missed, with an error in a change of 21% (23% among films), against a bar of 11% and 64% for predicting no change", "least_change_taken_as_resolved": "26%"}, "refractive index": {"bar": "missed, with an error in a change of 4.1% among films, against a bar of 3.5% and 19% for predicting no change", "least_change_taken_as_resolved": "7%"}, "dielectric constant κ": {"bar": "missed, with an error in a change of 37% (45% among films), against a bar of 15% and 90% for predicting no change", "least_change_taken_as_resolved": "57%"}, "Tauc gap": {"bar": "missed, with an error in a change of 23%, against a bar of 9% and 39% for predicting no change", "least_change_taken_as_resolved": "26%"}, "mean bond length": {"bar": "missed, with an error in a change of 2.7% among films, against a bar of 2% and 22% for predicting no change", "least_change_taken_as_resolved": "4%"}, "mean coordination number": {"bar": "missed, with an error in a change of 13% (15% among films), against a bar of 10% and 69% for predicting no change", "least_change_taken_as_resolved": "17%"}}}, "atoms_in_the_cell": {"O": 67, "P": 2, "Si": 31}, "density_g_per_cm3": 2.122, "youngs_modulus_gpa": 50.089, "mean_coordination": 4.0, "mean_bond_length_angstrom": 1.618, "formation_energy_ev_per_atom": -2.903, "static_dielectric_constant": 3.548, "refractive_index": 1.44, "tauc_gap_ev": 8.173, "bulk_modulus_gpa": 28.665, "shear_modulus_gpa": 20.719, "electronic_dielectric_constant": 2.053, "hse06_gap_between_levels_at_gamma_ev": 6.715, "failures": [], "structure_from_the_learned_potential": {"cubic_cell_side_angstrom": 11.634, "positions_angstrom": {"O": [[6.578, 9.538, 9.426], [10.561, 11.015, 3.758], [10.321, 3.694, 9.61], [7.304, 7.391, 10.801], [6.935, 5.752, 1.198], [6.214, 1.882, 3.598], [6.447, 0.553, 9.536], [4.872, 0.095, 4.821], [5.559, 10.98, 7.43], [9.804, 0.432, 11.356], [8.235, 8.63, 4.825], [8.282, 4.968, 10.714], [5.774, 3.84, 8.262], [8.046, 2.488, 10.061], [11.327, 1.725, 4.917], [5.652, 9.345, 5.388], [1.439, 3.584, 5.379], [9.679, 3.139, 0.418], [2.764, 1.396, 6.067], [3.468, 3.813, 7.051], [4.748, 7.876, 10.176], [5.736, 11.35, 2.191], [8.192, 4.444, 7.09], [11.452, 2.895, 7.346], [3.374, 3.359, 9.646], [4.326, 10.744, 9.856], [10.605, 10.071, 1.329], [1.098, 4.558, 8.957], [7.326, 6.454, 3.717], [2.517, 5.022, 2.093], [10.341, 4.109, 5.36], [9.133, 6.415, 5.662], [10.579, 5.368, 7.609], [8.965, 0.323, 8.769], [2.05, 0.043, 10.748], [3.263, 10.583, 6.418], [9.873, 1.957, 2.798], [2.236, 6.939, 10.242], [7.434, 1.988, 7.521], [3.088, 9.784, 0.485], [2.703, 7.576, 1.788], [1.193, 9.595, 2.45], [5.887, 9.312, 0.356], [4.043, 5.911, 0.117], [0.476, 0.553, 2.443], [11.465, 11.504, 9.279], [0.103, 5.948, 1.52], [9.528, 9.892, 10.495], [4.133, 5.683, 8.981], [1.542, 4.227, 11.495], [2.13, 9.315, 9.674], [7.289, 11.078, 4.27], [0.246, 3.42, 1.976], [4.827, 6.43, 2.593], [2.175, 0.378, 8.185], [0.899, 8.462, 0.041], [9.341, 6.718, 0.737], [1.034, 2.172, 9.881], [6.244, 3.487, 5.693], [9.639, 4.671, 2.464], [6.593, 9.013, 2.853], [8.032, 10.514, 1.132], [3.96, 3.14, 4.535], [5.993, 4.287, 3.19], [9.885, 7.144, 3.244], [0.035, 7.848, 9.346], [0.869, 11.262, 6.107]], "P": [[1.202, 8.123, 10.153], [2.147, 0.056, 6.637]], "Si": [[7.732, 1.35, 8.974], [3.819, 6.573, 10.284], [6.306, 5.768, 2.677], [10.184, 6.143, 1.996], [11.271, 4.145, 8.402], [9.531, 5.074, 6.413], [9.087, 3.572, 10.623], [6.027, 0.312, 3.69], [1.965, 8.868, 1.232], [11.552, 3.081, 5.732], [9.437, 10.584, 0.365], [2.905, 3.003, 5.761], [6.908, 3.467, 7.147], [6.173, 8.511, 10.608], [6.954, 9.477, 4.38], [10.949, 0.981, 3.559], [4.194, 4.149, 8.465], [7.968, 6.213, 0.044], [2.975, 10.371, 10.616], [3.543, 6.214, 1.649], [4.852, 10.632, 6.021], [11.573, 10.623, 2.496], [8.662, 7.148, 4.324], [6.555, 10.059, 1.606], [1.225, 0.632, 9.497], [1.11, 4.65, 1.366], [5.709, 10.851, 9.034], [5.567, 3.2, 4.27], [1.804, 3.581, 10.047], [9.977, 11.356, 9.859], [10.244, 3.258, 1.915]]}}, "structure_relaxed_by_dft": {"cubic_cell_side_angstrom": 11.619, "positions_angstrom": {"O": [[6.56, 9.525, 9.395], [10.525, 10.993, 3.749], [10.326, 3.69, 9.598], [7.299, 7.392, 10.783], [6.932, 5.75, 1.187], [6.218, 1.888, 3.604], [6.436, 0.556, 9.53], [4.858, 0.096, 4.804], [5.542, 10.989, 7.413], [9.788, 0.433, 11.321], [8.235, 8.631, 4.815], [8.282, 4.966, 10.693], [5.768, 3.829, 8.255], [8.048, 2.486, 10.032], [11.305, 1.723, 4.913], [5.642, 9.334, 5.382], [1.439, 3.578, 5.358], [9.677, 3.136, 0.416], [2.762, 1.389, 6.065], [3.454, 3.791, 7.052], [4.733, 7.863, 10.166], [5.727, 11.342, 2.177], [8.198, 4.43, 7.11], [11.457, 2.899, 7.339], [3.38, 3.335, 9.649], [4.313, 10.732, 9.838], [10.604, 10.068, 1.308], [1.118, 4.555, 8.958], [7.329, 6.456, 3.704], [2.524, 5.002, 2.11], [10.327, 4.11, 5.357], [9.107, 6.407, 5.663], [10.587, 5.374, 7.6], [8.948, 0.315, 8.74], [2.037, 0.038, 10.737], [3.249, 10.568, 6.408], [9.839, 1.951, 2.799], [2.224, 6.928, 10.256], [7.41, 1.973, 7.496], [3.085, 9.771, 0.496], [2.688, 7.554, 1.784], [1.183, 9.578, 2.461], [5.875, 9.311, 0.342], [4.035, 5.888, 0.121], [0.468, 0.555, 2.446], [11.449, 11.472, 9.254], [0.11, 5.934, 1.52], [9.507, 9.868, 10.472], [4.109, 5.666, 8.974], [1.538, 4.202, 11.496], [2.13, 9.292, 9.67], [7.275, 11.071, 4.262], [0.242, 3.409, 2.0], [4.83, 6.442, 2.587], [2.173, 0.369, 8.172], [0.893, 8.462, 0.042], [9.334, 6.72, 0.739], [1.027, 2.164, 9.861], [6.248, 3.51, 5.682], [9.62, 4.67, 2.463], [6.585, 9.003, 2.846], [8.027, 10.496, 1.13], [3.962, 3.134, 4.53], [5.985, 4.293, 3.177], [9.891, 7.142, 3.247], [0.032, 7.84, 9.337], [0.859, 11.258, 6.097]], "P": [[1.196, 8.109, 10.147], [2.14, 0.055, 6.628]], "Si": [[7.72, 1.346, 8.952], [3.806, 6.559, 10.278], [6.306, 5.772, 2.666], [10.178, 6.139, 1.997], [11.277, 4.151, 8.396], [9.522, 5.075, 6.418], [9.086, 3.569, 10.605], [6.015, 0.32, 3.675], [1.959, 8.854, 1.24], [11.539, 3.08, 5.721], [9.424, 10.572, 0.354], [2.903, 2.995, 5.75], [6.904, 3.465, 7.139], [6.161, 8.503, 10.583], [6.948, 9.469, 4.376], [10.917, 0.976, 3.562], [4.187, 4.131, 8.46], [7.966, 6.212, 0.035], [2.97, 10.356, 10.61], [3.54, 6.198, 1.654], [4.838, 10.622, 6.006], [11.55, 10.608, 2.495], [8.662, 7.148, 4.322], [6.543, 10.048, 1.597], [1.217, 0.623, 9.479], [1.115, 4.631, 1.382], [5.695, 10.845, 9.016], [5.568, 3.209, 4.263], [1.809, 3.563, 10.048], [9.959, 11.326, 9.827], [10.224, 3.252, 1.918]]}}, "run_times": ["melt and quench on the learned potential PET-MAD-S 1.6 (with VASP's single points, to correct its pressure), 6 runs (100 to 101 atoms): 3,804 to 4,743 s each on 4 vCPUs (AMD EPYC, Intel Xeon).", "r²SCAN+rVV10 relaxation in VASP, 6 runs (100 to 101 atoms): 264 to 509 s each on 16 vCPUs (AMD EPYC, Intel Xeon).", "r²SCAN response to a field in VASP, 4 runs (100 to 101 atoms): 1,006 to 1,829 s each on 16 vCPUs (AMD EPYC, Intel Xeon).", "r²SCAN response to a field in VASP (again, by damped steps, as the Born charges had missed their sum rule), 3 runs (100 to 101 atoms): 1,670 to 2,924 s each on 16 vCPUs (AMD EPYC).", "r²SCAN+rVV10 force constants in VASP, 4 runs (100 to 101 atoms): 435 to 717 s each on 16 vCPUs (AMD EPYC, Intel Xeon).", "r²SCAN+rVV10 elastic constants in VASP, 6 runs (100 to 101 atoms): 817 to 1,440 s each on 16 vCPUs (AMD EPYC).", "HSE06 levels in VASP, 4 runs (100 to 101 atoms): 117 to 159 s each on 16 vCPUs (AMD EPYC).", "r²SCAN optical spectrum in VASP, 4 runs (100 to 101 atoms): 419 to 1,061 s each on 16 vCPUs (AMD EPYC, Intel Xeon)."]}